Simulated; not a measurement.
{"molecule": "TaCl3(OtBu)", "what": "The cross section and rate for the ionisation of (tert-butoxo)trichlorotantalum by electrons, with its polarisability, in the gas", "formula": "C4H9Cl3OTa", "ligands": {"OtBu": "tert-butoxo"}, "about": "Each species is calculated as one molecule in vacuum, in its lowest form found. Molecules are chosen to fill series, and some have never been made.", "series": ["The ions of MCl3(OtBu), in the gas", "The ions of TaCl3X, in the gas"], "method": {"structure": "The lowest form found of the neutral, a doublet, from starts that the learned potential OrbMol-v2 proposed. It was relaxed in ωB97X-D3(BJ), in PySCF.", "cross_section": "The binary-encounter-Bethe (BEB) model of Kim and Rudd (Phys. Rev. A 50, 3954), a formula with no fitted constant, on the binding and kinetic energies of Hartree–Fock orbitals from PySCF 2.15.1. Those are in def2-TZVP. The level with the largest share (95%) of the orbital that ωB97X-D3(BJ)'s ion lacks is moved to ωB97M-V's vertical ionisation energy, as is any that lies above that, and the others keep Hartree–Fock's energies, which are often too deep. The rates depend strongly on those levels, so they're rougher than the peak. It's the total over all the ions that a collision gives, but leaves out excitation followed by autoionisation. Orbitals of like energies are listed together. Atoms beyond Ne have that basis uncontracted, and SBKJC core potentials, after Huo and Kim (Chem. Phys. Lett. 319, 576). Ionisation from those cores is left out.", "on_G₀W₀'s_levels": "The same sum, on ωB97X-D3(BJ)'s orbitals in that basis, with their binding energies from PySCF's G₀W₀ (density-fitted, by analytic continuation), and with no level moved. Each estimates a band of the photoelectron spectrum, without spin–orbit coupling, though beyond about 20 eV a real band often breaks up into satellites. Levels that DFT puts deeper than 40 eV only keep DFT's energies, and are marked so. A level's make-up is Löwdin's, in the free atoms' orbitals. Each spin has levels of its own, which only roughly stand for the ion's multiplets.", "dipole_and_polarisability": "ωB97M-V without its VV10 term, in PySCF, with all electrons in x2c-TZVPPall and diffuse functions. The polarisability is the electronic part alone, from the dipole in small static fields."}, "checks_against_measurements": ["On 1 measured peak cross section of a transition metal's compound, BEB on Hartree–Fock's levels is off by 0.30 Å² (2.0%), but that is too few to judge. BEB on G₀W₀'s levels is off by 9.7%.", "The rates, and the cross sections away from the peak, aren't checked.", "On 23 measured first photoelectron bands of transition metals' compounds (mostly closed shells), G₀W₀ is off by a mean of 0.25 eV (2.6%) and at most 0.7 eV, which passes the limit of 5% that was set beforehand. Their deeper levels aren't checked.", "On 16 measured polarisabilities (of hydrides, halides, three metallocenes and OsO4), ωB97M-V is off by a mean of 0.31 Å³ (3.6%), which passes the limit of 6% that was set beforehand, as do its trends. It had no case like this one, so this counts as unchecked."], "vertical_ionisation_energy_eV": {"ωB97M-V": 7.15, "PBE0-D3(BJ)": 7.01, "r²SCAN-D4": 6.9, "B2GP-PLYP-D3(BJ)": 6.85}, "Hartree–Fock_orbitals_[binding_eV,kinetic_eV,electrons]": [[9.0, 42.1, 1, "moved to the ionisation energy"], [12.2, 26.2, 1], [12.2, 29.9, 1], [12.4, 33.0, 2], [12.5, 28.3, 2], [13.0, 23.8, 1], [13.0, 34.6, 2], [13.2, 29.9, 2], [13.3, 26.2, 2], [13.8, 25.6, 5], [14.2, 28.7, 2], [14.6, 31.0, 4], [14.7, 34.9, 2], [14.9, 26.8, 2], [15.3, 33.1, 2], [15.9, 31.5, 4], [17.7, 34.1, 4], [18.3, 36.5, 2], [21.6, 45.2, 2], [26.1, 35.0, 4], [29.1, 16.7, 4], [29.5, 27.4, 3], [29.7, 29.6, 1], [36.9, 70.0, 2], [50.0, 47.0, 1], [51.5, 46.2, 3], [52.4, 46.0, 2], [90.4, 35.9, 2], [306.4, 435.9, 8], [560.3, 794.4, 2]], "BEB_cross_section_Å²": {"8 eV": 0.103, "10 eV": 0.349, "12 eV": 0.562, "15 eV": 2.25, "20 eV": 7.71, "30 eV": 15.6, "50 eV": 22.4, "70 eV": 24.0, "100 eV": 23.5, "200 eV": 18.8, "500 eV": 11.1, "1000 eV": 6.72}, "its_peak": {"eV": 76, "Å²": 24.1}, "BEB_rate_coefficient_for_Maxwellian_electrons_m³_per_s": {"kT = 2 eV": {"value": 5.4e-16, "with_the_methods'_highest_and_lowest_ionisation_energies": [5.4e-16, 6.2e-16]}, "kT = 3 eV": {"value": 4e-15, "with_the_methods'_highest_and_lowest_ionisation_energies": [4e-15, 4.3e-15]}, "kT = 5 eV": {"value": 2.7e-14, "with_the_methods'_highest_and_lowest_ionisation_energies": [2.7e-14, 2.8e-14]}, "kT = 10 eV": {"value": 1.5e-13, "with_the_methods'_highest_and_lowest_ionisation_energies": [1.5e-13, 1.6e-13]}}, "on_G₀W₀'s_levels": {"G₀W₀_levels_[binding_eV,kinetic_eV,electrons,make-up]": [[7.0, 41.5, 1, "62% Ta 5d, 24% Cl 3p"], [11.2, 35.4, 2, "68% Cl 3p"], [11.4, 29.9, 2, "82% Cl 3p"], [11.5, 33.5, 2, "70% Cl 3p"], [11.8, 34.7, 2, "52% Cl 3p, 20% C 2p"], [12.1, 23.4, 1, "85% Cl 3p"], [12.2, 29.3, 2, "64% Cl 3p"], [12.4, 25.5, 3, "70% Cl 3p"], [12.8, 26.8, 4, "65% Cl 3p"], [13.0, 31.3, 2, "56% Cl 3p"], [13.6, 32.7, 5, "38% C 2p, 27% H 1s"], [13.7, 27.2, 2, "66% Cl 3p"], [13.7, 30.4, 1, "50% C 2p, 36% H 1s"], [14.2, 33.3, 2, "36% C 2p, 22% H 1s"], [14.8, 31.2, 4, "50% C 2p, 28% H 1s"], [16.2, 32.6, 4, "56% C 2p"], [16.8, 36.3, 2, "53% C 2p"], [19.3, 47.3, 2, "29% O 2p, 20% C 2s"], [23.1, 35.8, 4, "47% C 2s, 31% H 1s"], [24.3, 16.1, 2, "94% Cl 3s"], [24.5, 19.1, 2, "82% Cl 3s"], [25.0, 23.9, 2, "57% Cl 3s"], [25.1, 32.5, 2, "37% Cl 3s, 30% C 2s"], [31.1, 69.6, 2, "61% O 2s"], [46.0, 46.5, 2, "98% Ta 5p", "DFT's"], [46.8, 46.1, 4, "97% Ta 5p", "DFT's"], [80.9, 36.5, 2, "98% Ta 5s", "DFT's"], [280.4, 435.5, 8, "99% C 1s", "DFT's"], [524.0, 793.8, 2, "100% O 1s", "DFT's"]], "BEB_cross_section_Å²": {"8 eV": 0.126, "10 eV": 0.385, "12 eV": 0.802, "15 eV": 3.83, "20 eV": 10.3, "30 eV": 19.3, "50 eV": 26.4, "70 eV": 27.9, "100 eV": 27.0, "200 eV": 21.2, "500 eV": 12.4, "1000 eV": 7.48}, "its_peak": {"eV": 72, "Å²": 27.9}, "BEB_rate_coefficient_for_Maxwellian_electrons_m³_per_s": {"kT = 2 eV": 7.6e-16, "kT = 3 eV": 5.7e-15, "kT = 5 eV": 3.7e-14, "kT = 10 eV": 1.9e-13}, "agreement": "Its first level, at 7.01 eV, is 1% below ωB97M-V's vertical ionisation energy without its spin–orbit shift. Its peak is 16% above that on Hartree–Fock's levels, and its rate at kT = 3 eV is 41% above theirs."}, "in_ωB97M-V": {"dipole_moment_D": 4.28, "mean_polarisability_Å³": 20.9}, "atoms_in_ωB97X-D3(BJ)_Å": "Ta 0.000 0.000 0.000; Cl -2.173 -0.466 0.600; Cl -0.252 2.145 -0.801; Cl 1.807 0.300 1.394; C 2.275 -2.645 -1.999; C 0.834 -2.163 -2.146; C 0.699 -1.117 -3.251; C -0.135 -3.325 -2.348; O 0.475 -1.539 -0.896; H 2.358 -3.353 -1.162; H 2.605 -3.149 -2.921; H 2.948 -1.795 -1.805; H 1.370 -0.263 -3.063; H -0.336 -0.743 -3.307; H 0.961 -1.552 -4.227; H -1.172 -2.957 -2.396; H 0.094 -3.854 -3.286; H -0.057 -4.038 -1.514", "run_times": ["ωB97X-D3(BJ) relaxations of a neutral species, with its vibrations, and its single points in four functionals and with spin–orbit coupling, and its ions at that structure, its Hartree–Fock orbitals and its dipole in small fields, in PySCF (18 atoms): 1,851 s on 16 vCPUs (AMD EPYC).", "ωB97X-D3(BJ) single points of a neutral and its cation, with the neutral's Hartree–Fock orbitals and G0W0 levels, in PySCF (18 atoms): 427 s on 16 vCPUs (AMD EPYC)."]}